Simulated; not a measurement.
{"formula": "NiF4", "space_group": "C2/m", "property": "magnetic ground state among collinear orders", "method": {"name": "r²SCAN+U+rVV10 (U = 2.4 eV on Ni)", "program": "dft", "known_error": "On oxides and halides with a U in our tests, it told rightly whether a magnet has a net moment or is an antiferromagnet in 158 of 184, missed measured ordered moments by 0.3 μB on average, and gave an order to 10 of 11 that really have none. Its competing phases and elements may have used any of our builds. Put on one zero, their energies agreed within 0.13 meV per atom in nine of ten, but about one magnetic run in fifty ended in another state."}, "notes": ["The moments are spins alone, and a site's is that within a sphere whose radius is about 0.4 of its atom's shortest bond.", "A label such as F1 counts that element's sites, in the structure's order.", "In our tests on five chlorides and bromides, the gap in r²SCAN with a U was up to 1.5 eV too narrow. We have tested no fluoride, whose gap may be several eV too narrow."], "caution": "Some of these results are doubtful; see the notes after them.", "structure": {"cell": {"a": 5.3, "b": 3.057, "c": 7.712, "beta": 98.38}, "sites": [["Ni", "2a", 0, 0, 0], ["F", "4i", 0.3063, 0, 0.873], ["F", "4i", 0.4612, 0, 0.5832]], "relaxed_in": "r²SCAN+U+rVV10 (U = 2.4 eV on Ni)", "starting_structure": "a calculated one from the Alexandria database"}, "values": {"magnetic_order": "ferromagnetic", "kind_of_order_is_decided_in_this_method": false, "net_moment_μB_per_formula_unit": 2.0, "magnetisation_T": 0.38, "site_moments_μB": {"Ni": 1.75, "F1": 0.09}, "list_of_orders": [{"order": "spins opposed in none of the Ni–Ni pairs at 3.06 Å and all at 7.71 Å", "energy_meV_per_magnetic_atom": 0.0}, {"order": "spins opposed in none of the Ni–Ni pairs at 3.06 Å and half at 7.71 Å", "energy_meV_per_magnetic_atom": 0.0}, {"order": "parallel spins", "energy_meV_per_magnetic_atom": 0}, {"order": "spins opposed in 1/3 of the Ni–Ni pairs at 3.06 Å and all at 7.71 Å", "energy_meV_per_magnetic_atom": 1.0}]}, "ground_state": {"method": "r²SCAN+U+rVV10", "program": "dft", "energy_above_hull_meV_per_atom": 140}, "notes_on_the_results": {"notes": ["By their coarse meshes of k-points, the list's energies can be several meV off.", "Another structure of this formula, one built by analogy in space group I4_1md, lies 77 meV per atom below the crystal.", "The magnetic order is undecided, since the lowest states are too close to rank with confidence. One of them has opposed spins and no net moment, and the values are for another.", "This is the lowest state found from 11 collinear starts. The list's distances and energies, per Ni, are from rougher runs with fewer k-points, on the structure relaxed from parallel spins. With the full k-points, and relaxed only where that promised a gain, the best other state lies within 0.1 meV per Ni of it. In the rougher runs, an opposed order at +2.7 meV per Ni has a gap in r²SCAN+U+rVV10 that is 0.10 eV narrower than parallel spins'. The list leaves out further states, from +2.5 up."]}}